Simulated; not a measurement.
{"formula": "Sr6Al7O16F", "space_group": "I-42d", "property": "point defect", "of": {"defect": "Al vacancy", "site": ["Al", "16e", 0.0163, 0.7301, 0.392]}, "method": {"name": "r²SCAN supercell at one k-point, searched from several starting structures in PBEsol, corrected for its size, and set against HSE06's band edges", "program": "VASP 6.6.1, with our DFT code for the band edges and the permittivity, and pydefect 0.10.1 for the correction"}, "notes": ["The remaining notes are on the crystal's structure and ground state.", "The gap in r²SCAN is typically 20 to 30% too narrow, by our tests."], "caution": "Some of these results are doubtful; see the notes after them.", "structure": {"cell": {"a": 12.376, "c": 12.187}, "sites": [["Sr", "8c", 0, 0, 0.2993], ["Sr", "8d", 0.1057, 0.25, 0.125], ["Sr", "8d", 0.6403, 0.25, 0.125], ["Al", "4a", 0, 0, 0], ["Al", "8d", 0.3731, 0.25, 0.125], ["Al", "16e", 0.0163, 0.7301, 0.392], ["O", "16e", 0.0378, 0.2021, 0.7262], ["O", "16e", 0.048, 0.6021, 0.3373], ["O", "16e", 0.0669, 0.1907, 0.3119], ["O", "16e", 0.1474, 0.7153, 0.8309], ["F", "4b", 0, 0, 0.5]], "relaxed_in": "r²SCAN", "starting_structure": "a guess, made by putting other elements into another crystal's structure, and relaxing or resizing it with learned potentials"}, "values": {"stable_charges": null, "transition_levels": null, "formation_energy_with_fermi_level_at_valence_band_top_eV": null, "formation_energy_with_fermi_level_in_mid_gap_eV": null}, "ground_state": {"method": "r²SCAN", "program": "our DFT code", "energy_above_hull_meV_per_atom": 1, "magnetic_order": "none"}, "notes_on_the_results": {"notes": ["Charges from +3 to −3 were calculated, in a supercell of 60 atoms whose images lie 10.7 Å apart. There, at one mean-value k-point, away from Γ, VASP relaxed 61 defect structures with PBEsol, and then, with r²SCAN, the best at each charge that the defect held. A relaxation stops, often at its first step in the second functional, once it is predicted to gain under 4 meV more in the first or 8 meV in the second, and that gain is counted. One that runs out of steps may have up to 50 meV left. The size correction (after Kumagai and Oba) uses a static permittivity of 9.0 to 9.4 by axis. Of two sites it is on the one that is lowest at a charge of −3, by 1.11 eV in PBEsol. Its other charges were started only there, and on another site its levels may differ.", "The band edges are HSE06's, by our DFT code, 5.3 eV apart. Aligned by the mean electrostatic potential, HSE06's valence-band top lies 0.79 eV below r²SCAN's, and its conduction-band bottom 0.30 eV above r²SCAN's, whose gap is 4.17 eV with the supercell's settings. Unless it is said below, a deep level stays put while those edges move, so its depth changes by that edge's shift.", "The defect's levels aren't settled, since at a charge of −3 the whole cell rearranged. Started from the same rearrangement, the perfect supercell gains nothing that matters in PBEsol, so the rearrangement is the defect's own, and reaches too far for this cell.", "The study goes on without counting those runs of the defect, so none of the numbers below is settled. That leaves no calculated state at a charge of −3, though one there may be stable. It may lie far lower, so any formation energy below may be far too high, and any charge beyond those that were calculated is a guess. As the Fermi level rises through the gap, the defect's charge goes from +2 to +1, then 0, then −1, then −2. (+2/+1) lies 0.88 eV above the valence-band top and 4.38 eV below the conduction-band bottom. (+1/0) lies 2.08 eV above the valence-band top and 3.18 eV below the conduction-band bottom. (0/−1) lies 2.14 eV above the valence-band top and 3.12 eV below the conduction-band bottom. (−1/−2) lies 3.02 eV above the valence-band top and 2.24 eV below the conduction-band bottom.", "At a charge of −2, with one unpaired electron and 88% of the atoms' spin on one O, its 4 nearest O (at first 1.72 to 1.79 Å away) move by 0.1 to 0.6 Å outwards. At a charge of −1, one F atom nearby moves 3.4 Å, into the empty site, and then has 3 Sr at 2.35 to 2.38 Å, and two O have formed a bond of 1.54 Å. At a charge of 0, with one unpaired electron and 90% of the atoms' spin on two O, one O atom nearby moves 3.7 Å, into the empty site, and then has 1 O at 1.38 Å, while one other O atom moves 2.2 Å away from the site. At a charge of +1, one F atom nearby moves 3.4 Å, into the empty site, and then has 3 Sr at 2.39 Å and 1 O at 2.85 Å, and 3 atoms have between them formed 2 O–O bonds of 1.46 Å. At a charge of +2, with one unpaired electron and 88% of the atoms' spin on four O, one F atom nearby moves 3.4 Å, into the empty site, and then has 3 Sr at 2.41 to 2.45 Å and 1 O at 2.66 Å, and 3 atoms have between them formed 2 O–O bonds of 1.39 Å.", "Formation energy, not settled: 4.45 eV with the Fermi level in mid-gap (1.98 eV at the valence-band top and −0.42 eV at the conduction-band bottom), under the conditions of growth that favour the defect most, with a chemical potential, counted from the element at 0 K, of −7.00 eV for Al, in equilibrium with O₂ gas at 1000 K and 1 bar, solid Sr₃Al₄O₉ (structure by analogy), solid Sr₂Al₃O₆F (structure by analogy) and solid Sr₃AlO₄F from the Materials Project. Under the conditions that favour it least, it costs 6.32 eV more. Where the energy is below zero, the defect would form until it had moved the Fermi level.", "At a charge of −2 the defect can capture a hole from the valence-band top, which frees 3.02 eV. Its luminescence isn't settled, since its levels aren't, so these numbers are only for information. The atoms then rearrange, by 20.9 amu^½ Å in mass-weighted distance, and give 2.58 eV to phonons, so the emission peaks at 0.44 eV. Of that relaxation, 0.42 eV is the correction for the cell's size, mostly for the ions' polarisation beyond it. The motion and its forces are only those within the cell. An atom moves by 1.5 Å or more, so that distance is too long if a like site lies nearer. By the forces that set off that motion, the phonons' mean energy is 14 meV, and so the Huang–Rhys factor is 182. That makes the band 0.45 eV wide at half its height in the cold, and 0.87 eV at 300 K. The two states' parabolas cross 0.02 eV up, which is the classical barrier to capture without light. Any error in HSE06's gap passes into these energies.", "At a charge of +3, +2 and −1 at least one starting structure didn't settle, or rearranged the whole cell, and is left out. It didn't settle on every site, so a lower one may have been missed. At a charge of −1 or above, the vacancy's holes can bond the anions around it in many ways. So further starting structures brought those anions together, or moved one towards the empty site. The most promising new structures, if any, were also relaxed in r²SCAN, and count where it finds them clearly lower. A still lower one isn't ruled out.", "These further numbers aren't settled. A state at a charge of −3 isn't counted, since the whole cell rearranged. If it is counted, then by r²SCAN's own states, at +3, +2, +1, 0, −1, −2 and −3, (−2/−3) lies 1.79 eV below the conduction-band bottom.", "At a charge of −1, +1 and +2 it has in effect become F on Al's site beside a vacancy of F. No barrier to that change was calculated, so a plain vacancy may persist, with other levels. Only the nearest neighbours are listed, so longer bonds may be left out."], "on_the_method": {"known_error": "This sort of defect wasn't checked systematically, but donors' levels deeper than 0.1 eV were 0.4 eV from measured ones on average, and anion vacancies' 0.6 eV; formation energies were 0.5 eV off for Schottky and Frenkel pairs, nearly all in halides, and a like calculation of neutral oxygen vacancies was 0.8 eV off."}}, "run_times": {"this_property": ["Our DFT code, r²SCAN single point (60 atoms, 16 k-points): 46 s on 4 vCPUs (Intel Xeon).", "Our DFT code, HSE06 single point (60 atoms, 2×2×2 k-mesh): 3.4 min on 32 vCPUs (Intel Xeon).", "Our DFT code, r²SCAN single point with band energies (60 atoms, 3×3×3 k-mesh, bands at 4 k-points): 20 s on 16 vCPUs (Intel Xeon).", "Our DFT code, r²SCAN DFPT Γ-point phonons, permittivity and Born charges with their ground state (60 atoms, 16 k-points, further k-points of its own for the field's response): 4.0 min on 16 vCPUs (Intel Xeon).", "pydefect, finite-size charge corrections, 67 runs: 1 to 4 s each on 4 vCPUs, summing to 2.5 min.", "Its runs, timed or not, include those on the perfect crystal, and any on an element, but not those behind its hull of competing phases."]}}